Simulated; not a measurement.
{"property": "XPS core-level shifts at a defect", "host": "hexagonal La₂O₃", "formula": "La2O3", "space_group": "P-3m1", "defect": "F on a site of O next to N on a site of O", "symbol": "F_O–N_O(-2)", "charge": -2, "series": ["Core-level shifts of F in hexagonal La₂O₃", "Core-level shifts of N in hexagonal La₂O₃", "Core-level shifts of the host's atoms around a guest on a site of O next to N on a site of O in hexagonal La₂O₃"], "method": "Every value is calculated by DFT, and not measured, in the plane-wave PAW program VASP 6.6.1. The cell has 120 sites, on a lattice from r²SCAN in our DFT code, with one mean-value k-point, a cutoff of 410 eV and the PAW files F, La, N and O. The start is the lowest state of this charge in an earlier search of many sites, shapes and spins, in r²SCAN and HSE06. Its relaxation is in the meta-GGA r²SCAN, as a closed shell. That state's bonds, charges and core levels are used to choose at most three atoms, within 5.5 Å of the defect. On that structure, r²SCAN, the screened hybrid HSE06 and the GGA PBEsol give each one's binding energy as the difference of two total energies (ΔSCF), without and with a whole core hole. Its electron leaves the cell, the valence electrons relax, and the atoms and the other core electrons are held. The hole has no spin, and there is no spin–orbit coupling. Such an energy holds a constant of the PAW file, so only its shift is given, from a reference in the same supercell. Our own code aligns each cell with the perfect one by its far atoms' core levels, and takes out the potential of a charged defect's images, as Kumagai and Oba's point charges (Phys. Rev. B 89, 195205) in the crystal's calculated static permittivity. Bader charges are from critic2, with the smooth valence density summed in the whole density's basins, so they can differ from all-electron ones. The warm-ups start from neutral atoms' density, which in a charged cell draws a harmless warning from VASP's mixer (BRMIX).", "definitions": "A positive shift is to a higher binding energy. It's that between two peaks of one sample, with one Fermi level, in the limit of few defects. A defect that moves the Fermi level also moves all the peaks together, which isn't counted. A charged defect's own potential is counted, with no screening by free carriers or by a nearby defect of the other sign. The initial-state part is from the Kohn–Sham core level in the ground state, and the screening part is the rest, which is negative where the electrons screen the hole better than at the reference. The final state is the one that an SCF with a closed shell reached, and there are no satellites, widths or intensities. Few atoms lie beside a dilute defect, so a shift doesn't show that its peak could be seen. A small v is a vacancy.", "lab_check": "This method missed its lab check, whose mark was a mean miss of 25%. On 36 shifts of a host's atom with one or two known bonds changed, r²SCAN's mean miss was 0.63 eV, or 56% of the measured shifts' mean size (59% in HSE06 and 52% in PBEsol). Of the 34 that were measured at 0.3 eV or more, it gave 33 the right sign and 1 almost no shift, but it gave the smaller shift of Si–H in silicon the wrong sign. All are lines of O, C, Si, Ge or As, so no metal's line was checked, and none was measured at a lone defect in a bulk crystal. They are of the same bond at a surface, at an interface or in a film, where its strain, screening and charge differ. Our shift was too large in 13 of the 14 where our defect was charged (mostly O–H), and too small in 15 of the 22 where it was neutral. On 6 shifts between two forms of a guest, mostly in heavily doped or implanted samples, r²SCAN's mean miss was 2.55 eV (89%), with every sign right. Most of that miss is from two shifts in SiO₂ between forms of opposite charge, which it made about 2.5 times too large.", "known_error": "In our tests in r²SCAN, a cell about twice as large moved 35 shifts at 16 charged defects by a mean 0.02 eV (1.5% of their mean size) and at most 0.08, and 12 shifts at 6 neutral ones by a mean 0.04 eV (6%) and at most 0.15, at a deep defect in silicon. A cutoff of 600 eV with harder PAW files for the light elements moved 20 shifts by a mean 0.01 eV (0.7%). Like atoms' core levels in the perfect cells differ by up to 0.04 eV, and mostly by under 0.01, so a shift of under 0.1 eV means little. Searching 61 defects again, with three times the random moves, found a lower state at 7 of their 183 stable charges (4%).", "notes": ["A list of an atom's neighbours stops at twelve or fourteen, and may skip mere contacts, so more atoms can lie within its range of lengths."], "lines": [{"line": "F 1s", "atom": "F1", "which": "the defect's own F", "neighbours_in_r²SCAN": "6 La at 2.70 to 2.98 Å, 5 O at 2.96 to 3.10 Å and 1 N at 3.11 Å", "against": "the line of F_O(+1) in the same crystal", "note": "With the hole the far atoms feel only part of the charge that they do of a hole in the perfect crystal (68% in r²SCAN, 66% in HSE06 and 65% in PBEsol). So some charge may have fallen towards that hole, or another final state may lie close by, and this shift is less sure.", "shift_eV": {"r²SCAN": -0.5, "HSE06": -0.55, "PBEsol": -0.48}, "agreement_between_methods": "The three methods agree on the sign. They span 0.07 eV, or 14% of their mean size.", "parts_in_r²SCAN_eV": {"initial_state": -0.42, "screening": -0.08}, "alignment_and_images_included_in_r²SCAN_eV": -0.3, "reference_sites_in_r²SCAN": [{"neighbours": "6 La at 2.81 to 2.82 Å and 6 O at 3.08 Å", "Bader_charge_e": -0.86}]}, {"line": "N 1s", "atom": "N2", "which": "the defect's own N", "neighbours_in_r²SCAN": "4 La at 2.26 to 2.44 Å", "against": "the line of N_O(-1) in the same crystal", "shift_eV": {"r²SCAN": -0.26, "HSE06": -0.32, "PBEsol": -0.21}, "agreement_between_methods": "The three methods agree on the sign. They span 0.11 eV, or 42% of their mean size.", "parts_in_r²SCAN_eV": {"initial_state": -0.18, "screening": -0.08}, "alignment_and_images_included_in_r²SCAN_eV": -0.07, "reference_sites_in_r²SCAN": [{"neighbours": "4 La at 2.33 to 2.39 Å and 3 O at 2.96 to 2.97 Å", "Bader_charge_e": -1.7}]}, {"line": "O 1s", "atom": "O17", "which": "of the O at and around the defect, the one with the largest initial-state shift, which is on or near a site of its own, 4.0 Å from the nearest part of the defect", "neighbours_in_r²SCAN": "4 La at 2.34 to 2.47 Å", "against": "the line of O on the same kind of site in the perfect crystal", "shift_eV": {"r²SCAN": -0.32, "HSE06": -0.34, "PBEsol": -0.31}, "shift_from_the_mean_line_of_all_its_sites_eV": {"r²SCAN": -0.19, "HSE06": -0.21, "PBEsol": -0.18}, "agreement_between_methods": "The three methods agree on the sign. They span 0.03 eV, or 9% of their mean size.", "parts_in_r²SCAN_eV": {"initial_state": -0.24, "screening": -0.08}, "alignment_and_images_included_in_r²SCAN_eV": -0.14, "reference_sites_in_r²SCAN": [{"share": 0.33, "neighbours": "6 La at 2.73 Å", "Bader_charge_e": -1.44, "shift_from_the_mean_eV": -0.26}, {"is_this_atom's": true, "share": 0.67, "neighbours": "4 La at 2.37 to 2.45 Å", "Bader_charge_e": -1.36, "shift_from_the_mean_eV": 0.13}]}], "structure_in_r²SCAN": {"shape": "One F lies on a 6-fold site of O, with 6 La at 2.70 to 2.98 Å, 5 O at 2.96 to 3.10 Å and 1 N at 3.11 Å. One N lies on a 4-fold site of O, with 4 La at 2.26 to 2.44 Å. Those two atoms are 3.11 Å apart. The site of O that holds F is of kind 1 of 2, which has 6 La at 2.73 Å in the perfect crystal. The site of O that holds N is of kind 2 of 2, which has 4 La at 2.37 to 2.45 Å in the perfect crystal.", "largest_force_eV_per_Å": 0.03, "triplet_above_the_closed_shell_at_this_structure_and_k_point_eV": 0.34, "nearest_and_most_shifted_atoms": {"columns": "atom, x, y and z (Å from the defect's middle), and initial-state shift (eV; F 1s, La 3d, N 1s and O 1s) from its own site in the perfect crystal, or for one of the defect's own atoms from its reference", "rows": ["F1 0.980 0.596 1.051 -0.42", "N2 -0.980 -0.595 -1.050 -0.18", "La3 0.883 -1.782 -0.573 -0.67", "La4 -1.261 1.667 -0.604 -0.59", "La5 -3.060 -1.607 -0.581 -0.53", "La6 -1.181 -0.503 -3.481 -0.45", "La7 2.884 -0.609 2.541 -0.15", "La8 2.853 1.741 -0.544 -0.15", "La9 0.848 2.929 2.519 -0.11", "La10 -1.203 -0.618 2.452 -0.05", "O11 0.873 -1.739 -3.037 -0.18", "O12 2.780 1.683 3.137 -0.15", "O13 0.832 -1.652 3.091 -0.12", "O14 -1.086 1.681 3.038 -0.11", "O15 2.815 -0.522 -1.147 -0.13", "O16 0.847 2.811 -1.109 -0.20", "O17 -3.086 -3.977 -1.158 -0.24", "La18 -5.009 1.661 -0.568 -0.31", "La19 0.896 2.868 -3.614 -0.35", "La20 -3.135 2.773 -3.570 -0.31", "La21 -3.076 -4.031 -3.629 -0.41"]}, "references": {"F_O(+1)": "One F lies on a 6-fold site of O, with 6 La at 2.81 to 2.82 Å and 6 O at 3.08 Å. The site of O that holds F is of kind 1 of 2, which has 6 La at 2.73 Å in the perfect crystal.", "N_O(-1)": "One N lies on a 4-fold site of O, with 4 La at 2.33 to 2.39 Å and 3 O at 2.96 to 2.97 Å. The site of O that holds N is of kind 2 of 2, which has 4 La at 2.37 to 2.45 Å in the perfect crystal."}, "primitive_cell_Å": ["3.9352 0.0000 0.0000", "-1.9676 3.4080 0.0000", "0.0000 0.0000 6.1270"], "supercell_matrix": [[2, 4, 0], [2, -2, 0], [-1, -2, -2]], "nearest_image_Å": 13.6}, "run_times": ["r²SCAN relaxation in VASP, with core levels and a triplet's single point, 3 runs (120 atoms): 2,659 to 3,384 s each on 16 vCPUs (AMD EPYC, Intel Xeon).", "r²SCAN relaxation of the perfect cell in VASP, with core levels (120 atoms): 1,021 s on 16 vCPUs (AMD EPYC).", "r²SCAN single points without a core hole and with each, in VASP, from a semilocal warm-up, 4 runs (120 atoms): 2,306 to 2,840 s each on 16 vCPUs (AMD EPYC, Intel Xeon).", "HSE06 single point without a core hole, in VASP, from a semilocal warm-up, 4 runs (120 atoms): 1,098 to 2,028 s each on 16 vCPUs (AMD EPYC, Intel Xeon).", "HSE06 single point with a core hole, in VASP, from a semilocal warm-up, 7 runs (120 atoms): 1,027 to 2,646 s each on 16 vCPUs (AMD EPYC, Intel Xeon).", "PBEsol single points without a core hole and with each, in VASP, from a semilocal warm-up, 4 runs (120 atoms): 423 to 1,007 s each on 16 vCPUs (AMD EPYC).", "PBEsol single point without a core hole, in VASP, from a semilocal warm-up (120 atoms): 292 s on 16 vCPUs (AMD EPYC).", "r²SCAN single point in VASP, and its Bader charges in critic2, 4 runs (120 atoms): 481 to 1,500 s each on 16 vCPUs (AMD EPYC)."]}